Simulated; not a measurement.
{"formula": "La3Y13", "space_group": "Amm2", "property": "Bader charges", "method": {"name": "r²SCAN, with Bader's analysis of the density", "program": "our DFT code", "known_error": "In our tests on over 100 crystals, our DFT code's and VASP's mean charges of an element differed by 0.01 e in the median, and by about 0.3 e at most, in perchlorates, where our DFT code's match a calculation with all the electrons."}, "notes": ["A Bader charge is not an oxidation state: in a salt it's usually smaller, and in an alloy it also counts how the atoms share the space.", "Our own script averages the atoms' charges, and gives any maximum of the density on a bond between two like atoms of a non-metal or metalloid to those atoms.", "Electrons between the atoms, as in an electride, count as an atom's unless the density has a maximum there."], "caution": "Some of these results are doubtful; see the notes after them.", "structure": {"cell": {"a": 7.381, "b": 11.731, "c": 12.793}, "sites": [["La", "2a", 0, 0, 0], ["La", "4c", 0.2523, 0, 0.2537], ["Y", "2a", 0, 0, 0.5043], ["Y", "2b", 0.5, 0, 0.5043], ["Y", "2b", 0.5, 0, 0.9993], ["Y", "4c", 0.2499, 0, 0.7502], ["Y", "4d", 0, 0.2482, 0.8356], ["Y", "4e", 0.5, 0.246, 0.8356], ["Y", "8f", 0.251, 0.2476, 0.5844]], "relaxed_in": "r²SCAN", "starting_structure": "a calculated one from the Alexandria database"}, "values": {"mean_charges_e": {"La": -0.2, "Y": null}, "mean_basin_volumes_Å3": {"La": 39.1, "Y": 32.4}, "electrons_outside_the_atoms_per_formula_unit": null}, "ground_state": {"method": "r²SCAN", "program": "our DFT code", "energy_above_hull_meV_per_atom": 27, "magnetic_order": "antiferromagnetic", "kind_of_order_is_decided_in_this_method": false}, "notes_on_the_results": {"notes": ["The density has maxima away from the nuclei, whose 1.55 electrons per formula unit belong to no atom.", "Some are so faint that a small change of the density could remove them. Y has +0.17 e with them and about +0.05 without, so its charge is not settled.", "The basins leave out 3% of the cell, where the density is under 0.001 electrons per bohr³ or belongs to no atom.", "The remaining notes are on the crystal's structure and ground state.", "The magnetic order is undecided, since the lowest states are too close to rank with confidence. DFT often gives a metal weak moments that the real one lacks, so this one's may not be real."]}, "run_times": {"this_property": ["Our DFT code, r²SCAN single point with Bader charges (32 atoms, 90 k-points, spin-polarised): 38 min on 16 vCPUs (AMD EPYC)."]}}